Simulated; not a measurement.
{"formula": "YPdZnGe2", "space_group": "I-4m2", "property": "plasma frequency and Fermi velocity", "method": {"name": "r²SCAN", "program": "The DFT code and BoltzTraP2 26.3.1", "known_error": "In our tests on 28 metals, its plasma frequencies missed the measured ones by 13% in the median and were mostly too high, most of all in the magnets Fe and FeSn, at 1.7 and 2.6 times the measured."}, "notes": ["BoltzTraP2 interpolated the bands from 210 irreducible k-points. The sums over the Fermi surface are at 300 K, without spin–orbit coupling. The plasma frequency is Drude's, unscreened. All electrons are taken to have one mean free path λ, which isn't calculated. Correlations that make electrons heavier are left out."], "values": {"plasma_frequency_eV": 4.36, "rms_fermi_velocity_1e5_m_per_s": 8.21, "resistivity_times_mean_free_path_1e-16_ohm_m2": 21.7, "lowest_plasma_frequency_eV": 3.87, "highest_plasma_frequency_eV": 4.58, "resistivity_times_mean_free_path_along_best_axis_1e-16_ohm_m2": 20.7, "resistivity_times_mean_free_path_along_worst_axis_1e-16_ohm_m2": 24.1}, "structure": {"cell": {"a": 4.091, "c": 10.735}, "sites": [["Y", "2a", 0, 0, 0], ["Pd", "2c", 0, 0.5, 0.25], ["Zn", "2d", 0, 0.5, 0.75], ["Ge", "4e", 0, 0, 0.387]], "relaxed_in": "r²SCAN", "starting_structure": "a calculated one from the Alexandria database"}, "ground_state": {"method": "r²SCAN", "program": "dft", "energy_above_hull_meV_per_atom": 0, "magnetic_order": "none"}, "notes_on_the_results": {"notes": ["The plasma frequency is 4.58 eV in the ab plane and 3.87 along c, with a root mean square of 4.36. On their own k-mesh, these sums have 0.19 states per eV and atom at the Fermi level.", "The resistivity times λ is 20.7 × 10⁻¹⁶ Ω m² in the ab plane and 24.1 along c, with a harmonic mean of 21.7."]}, "run_times": {"this_property": ["r²SCAN single point with band energies, 3 runs (5 atoms, 512 k-points): from 11 s (bands at 89 k-points) to 23 s (bands at 320 k-points) on 4 vCPUs (AMD EPYC), summing to 55 s.", "BoltzTraP2, band interpolation and Boltzmann transport, 2 runs (5 atoms, 2 bands): 6 s (89 irreducible k-points) and 7 s (210 irreducible k-points) on 4 vCPUs (AMD EPYC).", "Together these used 4.5 vCPU-minutes."]}}